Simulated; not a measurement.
{"conductor": "Ta (bcc)", "boundary": "Σ9 (7 7 10)/(-1 -1 14)[1-10] asymmetric tilt boundary", "disorientation_deg": 38.9, "series": ["The resistance of grain boundaries in Ta (bcc): the misorientation of the (114) twin, on other planes through [1-10]", "The resistance of the Σ9 (7 7 10)/(-1 -1 14)[1-10] asymmetric tilt boundary in cubic conductors"], "method": "Landauer transmission at zero bias between two semi-infinite perfect crystals, from plane-wave PAW DFT in our DFT code, in r²SCAN, PBEsol and LAK (the meta-GGA of Lebeda, Aschebrock and Kümmel), all on one structure. The junction's potential comes from a slab of 477 atoms, with about 15 Å or more of each crystal, k-points that span 38 Å or more, a Gaussian smearing of 0.1 eV and no search for lower electronic states. Each crystal's potential comes from a bulk run of its own. The plane waves fade out smoothly around 330 eV in r²SCAN, 300 eV in PBEsol and 570 eV in LAK. The conductance per area, G, is averaged over the electrons' energies at 300 K, with the atoms at rest, and is summed over 144 inequivalent k-points in r²SCAN, which the program refined. With G₁ and G₂ the perfect crystals' ballistic conductances, the specific resistance is 1/G − (1/G₁ + 1/G₂)/2, a formula that takes the arriving electrons' directions to be randomised. 1 fΩ m² is 10⁻¹⁵ Ω m². In r²SCAN, PBEsol and LAK we left out the program's second self-consistent run, at 300 K and on refined k-points.", "structure_found_by": "The clean boundary is flat, ordered and at 0 K. 4,615 trials on interatomic potentials, ranked by the learned potential PET-MAD, proposed its forms. r²SCAN relaxed the best in a periodic bicrystal, whose boundaries are about 14 Å apart, and this is the lowest that ended soundly, or the simplest that ties with it. It was then set between two perfect crystals at r²SCAN's lattice, which were held at the offset of that bicrystal's grains, and r²SCAN relaxed the 26 Å between them again, in a slab with about 7 Å or more of each.", "tests": "On 15 ordered grain boundaries in 11 conductors, 25 Å of each crystal in the slab changed the resistance by at most 0.5%. Relaxing a region about 10 Å thicker around each of those boundaries changed its resistance by at most 2%. As a second code, SIESTA with TBtrans repeated 200 of our smaller ordered boundaries in PBEsol, on the same structures and by the same formula. Of those, 95 had a guest, and 183 were drawn at random. It gave no result on 2 more. Our DFT code's whole resistance differed from SIESTA's by a median 1.3%, and by at most 20%.", "lab_check": "This method missed its lab check. As a share of what measured polycrystals show for each boundary crossed, which is itself uncertain by up to twofold, the median resistance of clean coincidence boundaries was about 90% in Al, 20% in Cu and 20% in Ni. Against less certain measurements it was about 50% in Au and 80% in Mo. Aluminium's coherent twin resisted 9 times as much as in its one measurement, in each of two programs. Earlier studies by this method missed too, as real boundaries in bulk metals resisted more than the calculated ones.", "doubts": ["Some of these results are doubtful; see the notes after them."], "results": {"r²SCAN": {"specific_resistance_fOhm_m2": 1.26, "conductance_per_fOhm_m2": 0.5446, "perfect_crystal's_ballistic_conductance_per_fOhm_m2": {"lower grain": 1.72, "upper grain": 1.77}, "percent_of_channels_reflected": {"lower grain": 68.3, "upper grain": 69.2}, "percent_that_must_reflect_for_want_of_a_channel_at_the_same_wavevector_of_this_cell": {"lower grain": 1.0, "upper grain": 4.0}, "program's_estimate_of_the_k_sum's_error_in_the_conductance_percent": 0.4}, "PBEsol": {"specific_resistance_fOhm_m2": 1.15, "conductance_per_fOhm_m2": 0.5841, "perfect_crystal's_ballistic_conductance_per_fOhm_m2": {"lower grain": 1.77, "upper grain": 1.82}, "percent_of_channels_reflected": {"lower grain": 67.0, "upper grain": 67.8}, "percent_that_must_reflect_for_want_of_a_channel_at_the_same_wavevector_of_this_cell": {"lower grain": 2.0, "upper grain": 4.0}, "program's_estimate_of_the_k_sum's_error_in_the_conductance_percent": 0.4}, "LAK": {"specific_resistance_fOhm_m2": 1.43, "conductance_per_fOhm_m2": 0.4921, "perfect_crystal's_ballistic_conductance_per_fOhm_m2": {"lower grain": 1.63, "upper grain": 1.69}, "percent_of_channels_reflected": {"lower grain": 69.9, "upper grain": 70.9}, "percent_that_must_reflect_for_want_of_a_channel_at_the_same_wavevector_of_this_cell": {"lower grain": 1.0, "upper grain": 5.0}, "program's_estimate_of_the_k_sum's_error_in_the_conductance_percent": 0.5}, "PBEsol+SOC": {"no_result": "It ran out of memory."}}, "range_across_methods_as_percent_of_their_mean": 21.5, "resistivity_that_one_such_boundary_across_a_line_every_10_nm_would_add_uOhm_cm": {"r²SCAN": 12.6, "PBEsol": 11.5, "LAK": 14.3}, "copper_calculated_likewise": {"boundary": "Σ5 (210)[001] symmetric tilt boundary", "specific_resistance_fOhm_m2": {"r²SCAN": 0.142, "PBEsol": 0.14, "LAK": 0.146}, "this_boundary's_over_that": {"r²SCAN": 8.9, "PBEsol": 8.2, "LAK": 9.8}}, "the_boundary": {"about": "In r²SCAN, for the clean boundary in the periodic bicrystal. A bond joins atoms within 3.99 Å. An atom is disturbed if its neighbours lie, as a root mean square, over a tenth of the shortest bond from their places in either grain. The grains are distorted even in their middles, so the bicrystal's two boundaries interact. ", "lattice_constants_A": [3.305, 3.305, 3.305], "energy_J_m2": 1.433, "excess_volume_A3_per_A2": 0.27, "repeat's_area_A2": 153.7, "the_boundary's_plane_is": "no mirror or glide plane", "disturbed_atoms_per_nm2": 43.6, "net_bonds_missing_per_nm2": 9.1, "shortest_distances_A": {"bicrystal": {"Ta–Ta": 2.58}, "bulk": {"Ta–Ta": 2.86}}}, "its_electrons": {"method": "r²SCAN", "percent_reflected_at_0.15_eV_below_the_Fermi_level_at_it_and_0.15_eV_above": [69, 69, 69], "least_and_most_Bader_charge_e": {"between_the_crystals": {"Ta": [-0.36, 0.49]}, "in_the_lower_crystal": {"Ta": 0.0}}}, "structure": {"repeat_in_the_plane_A": [[9.3474, 0.0, 0.0], [4.6737, 16.4413, 0.0]], "lower_crystal": {"fills_the_heights_below_A": 0.284, "vectors_A": [[-4.6737, 0.0, 0.0], [0.0, -16.4413, 0.0], [2.3369, -6.809, 0.2349]], "atoms_A": [["Ta", 9.347, 8.221, 6.508]]}, "atoms_between_A": [["Ta", 9.348, 4.391, 0.402], ["Ta", 4.673, 4.391, 0.402], ["Ta", 7.011, 14.026, 0.64], ["Ta", 11.684, 14.027, 0.634], ["Ta", 9.349, 7.213, 0.864], ["Ta", 4.672, 7.213, 0.864], ["Ta", 2.337, 0.408, 1.109], ["Ta", 7.011, 0.41, 1.109], ["Ta", 9.349, 10.041, 1.337], ["Ta", 4.673, 10.041, 1.337], ["Ta", 2.337, 3.233, 1.582], ["Ta", 7.011, 3.237, 1.574], ["Ta", 9.351, 12.871, 1.815], ["Ta", 4.671, 12.871, 1.815], ["Ta", 2.337, 6.057, 2.055], ["Ta", 7.011, 6.061, 2.04], ["Ta", 9.351, 15.696, 2.292], ["Ta", 4.67, 15.696, 2.292], ["Ta", 11.684, 8.88, 2.524], ["Ta", 7.011, 8.877, 2.526], ["Ta", 4.68, 2.07, 2.765], ["Ta", 9.342, 2.07, 2.765], ["Ta", 11.685, 11.708, 2.992], ["Ta", 7.011, 11.701, 2.991], ["Ta", 4.68, 4.891, 3.235], ["Ta", 9.341, 4.891, 3.235], ["Ta", 11.685, 14.532, 3.463], ["Ta", 7.011, 14.521, 3.447], ["Ta", 4.671, 7.716, 3.695], ["Ta", 9.351, 7.716, 3.695], ["Ta", 7.011, 0.913, 3.952], ["Ta", 2.337, 0.898, 3.938], ["Ta", 4.675, 10.536, 4.152], ["Ta", 9.347, 10.536, 4.152], ["Ta", 7.011, 3.733, 4.404], ["Ta", 2.337, 3.72, 4.396], ["Ta", 4.675, 13.362, 4.638], ["Ta", 9.347, 13.362, 4.638], ["Ta", 7.011, 6.563, 4.844], ["Ta", 2.337, 6.541, 4.867], ["Ta", 4.659, 16.188, 5.105], ["Ta", 9.363, 16.188, 5.105], ["Ta", 7.011, 9.38, 5.332], ["Ta", 11.685, 9.369, 5.34], ["Ta", 9.331, 2.561, 5.573], ["Ta", 4.691, 2.561, 5.573], ["Ta", 7.011, 12.179, 5.805], ["Ta", 11.685, 12.203, 5.8], ["Ta", 9.334, 5.395, 6.055], ["Ta", 4.688, 5.395, 6.055], ["Ta", 7.011, 15.008, 6.235], ["Ta", 11.685, 15.028, 6.293], ["Ta", 9.341, 8.219, 6.513], ["Ta", 4.681, 8.219, 6.513], ["Ta", 2.337, 1.38, 6.73], ["Ta", 7.011, 1.425, 6.848], ["Ta", 4.665, 11.046, 6.962], ["Ta", 9.357, 11.046, 6.962], ["Ta", 2.337, 4.216, 7.157], ["Ta", 7.011, 4.269, 7.208], ["Ta", 4.669, 13.857, 7.452], ["Ta", 9.353, 13.857, 7.452], ["Ta", 2.337, 7.039, 7.661], ["Ta", 7.011, 7.043, 7.677], ["Ta", 4.673, 0.216, 7.915], ["Ta", 9.349, 0.216, 7.915], ["Ta", 11.685, 9.871, 8.149], ["Ta", 7.011, 9.901, 8.2], ["Ta", 4.741, 3.049, 8.368], ["Ta", 9.282, 3.049, 8.368], ["Ta", 7.011, 12.71, 8.61], ["Ta", 11.685, 12.685, 8.602], ["Ta", 9.345, 5.919, 8.914], ["Ta", 4.677, 5.919, 8.914], ["Ta", 7.011, 15.487, 9.07], ["Ta", 11.685, 15.555, 9.1], ["Ta", 9.367, 8.728, 9.281], ["Ta", 4.655, 8.728, 9.282], ["Ta", 2.338, 1.901, 9.48], ["Ta", 9.31, 11.5, 9.782], ["Ta", 4.713, 11.5, 9.782], ["Ta", 2.338, 4.634, 9.831], ["Ta", 7.012, 4.833, 10.019], ["Ta", 7.011, 1.942, 10.223], ["Ta", 4.602, 14.302, 10.307], ["Ta", 9.42, 14.302, 10.308], ["Ta", 7.012, 7.718, 10.412], ["Ta", 2.338, 7.558, 10.456], ["Ta", 4.561, 0.618, 10.674], ["Ta", 9.462, 0.618, 10.674], ["Ta", 11.685, 10.423, 10.984], ["Ta", 4.653, 3.532, 11.118], ["Ta", 9.371, 3.532, 11.118], ["Ta", 7.011, 13.325, 11.3], ["Ta", 11.685, 13.161, 11.436], ["Ta", 7.011, 10.533, 11.555], ["Ta", 11.685, 15.842, 11.948], ["Ta", 7.011, 15.979, 11.996], ["Ta", 9.473, 9.097, 12.024], ["Ta", 4.55, 9.097, 12.024], ["Ta", 8.783, 6.177, 12.058], ["Ta", 5.241, 6.177, 12.058], ["Ta", 2.338, 2.482, 12.274], ["Ta", 2.339, 5.311, 12.342], ["Ta", 9.482, 12.098, 12.534], ["Ta", 4.541, 12.098, 12.534], ["Ta", 7.012, 3.864, 12.699], ["Ta", 5.442, 1.487, 13.092], ["Ta", 8.582, 1.487, 13.092], ["Ta", 7.012, 8.065, 13.236], ["Ta", 2.338, 8.043, 13.265], ["Ta", 4.788, 15.055, 13.563], ["Ta", 9.235, 15.055, 13.563], ["Ta", 7.011, 12.721, 13.875], ["Ta", 9.592, 3.867, 14.152], ["Ta", 4.432, 3.868, 14.151], ["Ta", 11.685, 10.704, 14.265], ["Ta", 11.685, 13.571, 14.292], ["Ta", 8.425, 10.217, 14.338], ["Ta", 5.598, 10.217, 14.338], ["Ta", 2.337, 0.954, 14.362], ["Ta", 7.012, 5.704, 14.76], ["Ta", 11.685, 16.271, 14.8], ["Ta", 9.442, 7.618, 14.808], ["Ta", 4.581, 7.617, 14.808], ["Ta", 2.337, 5.664, 14.953], ["Ta", 9.37, 12.587, 15.414], ["Ta", 4.653, 12.587, 15.414], ["Ta", 7.012, 2.901, 15.522], ["Ta", 7.011, 14.936, 15.618], ["Ta", 4.669, 1.008, 15.791], ["Ta", 9.354, 1.008, 15.792], ["Ta", 2.338, 3.086, 16.167], ["Ta", 7.011, 8.19, 16.293], ["Ta", 4.719, 5.429, 16.452], ["Ta", 9.304, 5.43, 16.451], ["Ta", 2.338, 7.859, 16.607], ["Ta", 7.011, 11.643, 16.584], ["Ta", 13.442, 14.847, 16.83], ["Ta", 4.488, 10.004, 16.84], ["Ta", 9.928, 14.847, 16.83], ["Ta", 9.535, 10.004, 16.84], ["Ta", 11.685, 12.306, 17.011], ["Ta", 2.338, 0.598, 17.434], ["Ta", 7.011, 0.69, 17.503], ["Ta", 4.739, 2.979, 17.737], ["Ta", 9.285, 2.979, 17.737], ["Ta", 7.012, 5.275, 17.907], ["Ta", 2.338, 5.262, 18.025], ["Ta", 4.706, 7.577, 18.207], ["Ta", 9.317, 7.577, 18.207], ["Ta", 7.012, 9.835, 18.557], ["Ta", 7.012, 14.437, 18.576], ["Ta", 4.715, 12.302, 18.562], ["Ta", 11.685, 9.916, 18.554], ["Ta", 9.309, 12.302, 18.562], ["Ta", 11.685, 14.555, 18.956], ["Ta", 9.356, 0.429, 19.045], ["Ta", 4.668, 0.429, 19.046], ["Ta", 2.338, 2.735, 19.372], ["Ta", 7.012, 2.784, 19.406], ["Ta", 9.336, 5.085, 19.628], ["Ta", 4.688, 5.085, 19.629], ["Ta", 7.012, 7.419, 19.864], ["Ta", 2.338, 7.392, 19.878], ["Ta", 4.658, 9.758, 20.081], ["Ta", 9.366, 9.758, 20.081], ["Ta", 7.012, 12.081, 20.211], ["Ta", 11.685, 12.088, 20.275], ["Ta", 9.325, 14.398, 20.439], ["Ta", 4.698, 14.398, 20.439], ["Ta", 2.338, 0.208, 20.643], ["Ta", 7.012, 0.303, 20.733], ["Ta", 9.35, 2.569, 20.999], ["Ta", 4.674, 2.569, 20.999], ["Ta", 7.012, 4.928, 21.246], ["Ta", 2.338, 4.895, 21.258], ["Ta", 4.678, 7.248, 21.5], ["Ta", 9.346, 7.248, 21.5], ["Ta", 11.685, 9.579, 21.748], ["Ta", 7.012, 9.596, 21.695], ["Ta", 9.335, 11.939, 21.9], ["Ta", 4.689, 11.939, 21.9], ["Ta", 7.012, 14.223, 22.085], ["Ta", 11.686, 14.232, 22.127], ["Ta", 9.361, 0.082, 22.358], ["Ta", 4.663, 0.082, 22.358], ["Ta", 7.012, 2.41, 22.649], ["Ta", 2.338, 2.395, 22.614], ["Ta", 4.681, 4.747, 22.876], ["Ta", 9.343, 4.747, 22.876], ["Ta", 2.338, 7.069, 23.125], ["Ta", 7.012, 7.077, 23.137], ["Ta", 9.338, 9.427, 23.347], ["Ta", 4.686, 9.427, 23.347], ["Ta", 7.012, 11.76, 23.562], ["Ta", 11.686, 11.757, 23.562], ["Ta", 4.689, 14.062, 23.796], ["Ta", 9.335, 14.062, 23.796], ["Ta", 11.686, 16.363, 24.034], ["Ta", 7.012, 16.361, 24.012], ["Ta", 4.667, 2.244, 24.273], ["Ta", 9.357, 2.244, 24.273], ["Ta", 2.338, 4.582, 24.524], ["Ta", 7.012, 4.583, 24.538], ["Ta", 9.348, 6.91, 24.758], ["Ta", 4.676, 6.91, 24.758], ["Ta", 7.012, 9.254, 24.982], ["Ta", 11.686, 9.255, 24.969], ["Ta", 4.679, 11.579, 25.213], ["Ta", 9.345, 11.579, 25.213], ["Ta", 11.686, 13.894, 25.441], ["Ta", 7.012, 13.893, 25.455], ["Ta", 9.345, 16.21, 25.68], ["Ta", 4.679, 16.21, 25.68], ["Ta", 2.338, 2.093, 25.917], ["Ta", 7.012, 2.09, 25.912], ["Ta", 9.351, 4.42, 26.161], ["Ta", 4.673, 4.42, 26.161], ["Ta", 7.012, 6.75, 26.397], ["Ta", 2.338, 6.752, 26.396]], "upper_crystal": {"fills_the_heights_above_A": 26.503, "vectors_A": [[4.6737, 0.0, 0.0], [0.0, 16.4413, 0.0], [-2.3369, 2.325, 0.2349]], "atoms_A": [["Ta", 7.012, -4.374, 20.279]]}}, "notes_on_the_results": {"doubts": ["Its disturbed atoms lie in separate layers, or spread over more than 9 Å, so it may include a fault beside the named boundary, and its values are those of the whole.", "The bicrystal in which it was searched was distorted even in its grains' middles, so thicker grains may have another form.", "In the transmission's longer slab r²SCAN leaves a force of 0.11 eV/Å on a relaxed atom."]}, "run_times": ["r²SCAN relaxation between two leads, in our DFT code, in which at least one calculation stopped for want of memory: 353 s on 32 vCPUs (AMD EPYC 9755).", "r²SCAN relaxation between two leads, in our DFT code (341 atoms): 100 s on one H100.", "r²SCAN transmission in our DFT code (477 atoms): 2,101 s on one H100.", "PBEsol transmission in our DFT code (477 atoms): 2,345 s on one H100.", "LAK transmission in our DFT code (477 atoms): 7,177 s on one H100.", "transmission in our DFT code, with no result as it ran out of memory, 3 runs: 69 to 72 s each on one H100.", "PBEsol+SOC transmission in our DFT code, in which at least one calculation stopped for want of memory, 3 runs: 4 to 7 s each on 32 vCPUs (AMD EPYC, Intel Xeon)."]}